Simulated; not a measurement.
{"formula": "InVO4", "space_group": "Cmcm", "property": "relaxed structure and ground state", "method": {"name": "vdW-DF3-opt2", "program": "VASP 6.6.1", "in_general": "The crystal is relaxed with density functional theory in VASP, a plane-wave PAW code, using vdW-DF3-opt2, a nonlocal van der Waals functional, with spin. DFT starts from a learned potential's guess (PET-MAD or PET-OMat) where that lies near the starting structure, and from the starting structure too where the guess goes far. A few collinear magnetic orders are tried wherever a moment survives, and the relaxation keeps the starting symmetry unless such an order lowers it. All this is at 0 K, for perfectly ordered crystals, without zero-point energy, spin–orbit coupling or a Hubbard U. VASP gives the energies, forces and stresses, and our own optimiser moves the atoms and the cell, with the stress corrected for the finite cutoff."}, "structure": {"cell": {"a": 5.774, "b": 8.517, "c": 6.653}, "sites": [["In", "4a", 0, 0, 0], ["V", "4c", 0, 0.3618, 0.25], ["O", "8f", 0, 0.25, 0.0442], ["O", "8g", 0.2433, 0.9777, 0.25]], "relaxed_in": "vdW-DF3-opt2", "starting_structure": "a measured one from the Crystallography Open Database", "before_relaxation": {"space_group": "Cmcm", "cell": {"a": 5.765, "b": 8.542, "c": 6.592}, "sites": [["In", "4a", 0, 0, 0], ["V", "4c", 0, 0.3626, 0.25], ["O", "8f", 0, 0.2503, 0.0434], ["O", "8g", 0.2407, 0.9787, 0.25]]}}, "values": {"volume_Å3_per_atom": 13.63, "density_g_per_cm3": 4.66, "formation_energy_eV_per_atom": -2.2, "band_gap_eV": 3.03, "least_direct_gap_eV": 3.03, "magnetic_order": "none"}, "measured": ["Measured at an unlisted temperature: a = 5.765 Å, b = 8.542 Å and c = 6.592 Å (Touboul and Tolédano, Acta Crystallographica B 36, 240, 1980; COD 2106117). The relaxed volume is 0.8% larger. In the measured cell, the relaxed fractional coordinates put every atom within 0.02 Å of its measured place."], "notes_on_the_results": {"notes": ["Relaxed InVO₄: space group Cmcm, 12 atoms in the primitive cell, 13.63 Å³ per atom, 4.66 g/cm³", "Neighbours: In has 6 O (2 at 2.15 and 4 at 2.19 Å) [InO₆ octahedron, angles 80 to 100°]. V has 4 O (2 at 1.67 and 2 at 1.78 Å) [VO₄ tetrahedron]. O1 has 1 V at 1.67 Å and 1 In at 2.15 Å (V–O–In 133°). O2 has 1 V at 1.78 Å and 2 In at 2.19 Å. The shortest In–In distance is 3.33 Å and In–V 3.50 Å.", "Formation energy: −2.200 eV per atom, from tetragonal In (space group I4/mmm), bcc V (space group Im-3m) and O₂ molecules.", "Magnetism: no moments survive from a start with parallel spins.", "Band gap (vdW-DF3-opt2): 3.03 eV, direct, at the zone-boundary point k = (0, 1, 0). Here k is in the reciprocal axes of the conventional cell."]}, "run_times": {"this_calculation": ["VASP, vdW-DF3-opt2 single point, 2 runs (12 atoms): 2.1 min (144 k-points) and 2.3 min (32 k-points, spin-polarised, light settings) on 16 vCPUs.", "The learned potential PET-OMat, finite-difference Hessian to precondition DFT's relaxation (12 atoms): 9 s on 4 vCPUs (Intel Xeon).", "VASP, vdW-DF3-opt2 relaxation (12 atoms, 32 k-points, 4 steps): 3.8 min on 16 vCPUs (Intel Xeon).", "VASP, vdW-DF3-opt2 single point with band energies (12 atoms, 60 k-points, bands at 89 k-points): 4.0 min on 16 vCPUs (AMD EPYC).", "Together these used 3.2 vCPU-hours."]}}